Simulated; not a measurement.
{"formula": "Ca6GaN5", "space_group": "P6_3/mcm", "property": "point defect", "of": {"defect": "Ga vacancy"}, "method": {"name": "HSE06 supercell at one k-point, with the atoms held where r²SCAN left them after a search in PBEsol, and corrected for its size", "program": "VASP 6.6.1, with our DFT code for the band gap and the permittivities, and pydefect 0.10.1 for the correction"}, "notes": ["Charges from +3 to −3 were calculated, in a supercell of 72 atoms whose images lie 10.9 Å apart. There, at one mean-value k-point, away from Γ, VASP relaxed 33 defect structures with PBEsol, and then, with r²SCAN, the best at each charge that the defect held. A relaxation stops, often at its first step in the second functional, once it is predicted to gain under 4 meV more in the first or 8 meV in the second, and that gain is counted. One that runs out of steps may have up to 50 meV left. The size correction (after Kumagai and Oba) uses a static permittivity of 13.4 to 14.7 by axis.", "Only the nearest neighbours are listed, so longer bonds may be left out."], "caution": "Some of these results are doubtful; see the notes after them.", "values": {"host_band_gap_eV": 1.63, "stable_charges": null, "transition_levels": [{"charges": "+3/+2", "above_valence_band_eV": null, "below_conduction_band_eV": null}, {"charges": "+2/+1", "above_valence_band_eV": null, "below_conduction_band_eV": null}, {"charges": "+1/0", "above_valence_band_eV": null, "below_conduction_band_eV": null}]}, "structure": {"cell": {"a": 6.287, "c": 12.131}, "sites": [["Ca", "12k", 0.4099, 0, 0.1228], ["Ga", "2a", 0, 0, 0.25], ["N", "4d", "1/3", "2/3", 0], ["N", "6g", 0.7036, 0, 0.25]], "relaxed_in": "r²SCAN", "starting_structure": "a calculated one from the Materials Project"}, "ground_state": {"method": "r²SCAN", "program": "our DFT code", "energy_above_hull_meV_per_atom": 0, "magnetic_order": "none"}, "notes_on_the_results": {"notes": ["VASP then ran HSE06 on four of the defect's structures and on the perfect cell, with the atoms held. Those are the states that were stable in r²SCAN or might become so, and the hybrid hasn't tested any other charge. The valence-band top is the perfect cell's highest level, moved by r²SCAN's step from its k-point to the true top, and the gap of 1.6 eV is HSE06's by our DFT code.", "A carrier is widely spread in the hybrid. In so small a cell its exchange with itself and the size correction then make its level too deep, so that isn't settled.", "As the Fermi level rises through the gap, the defect's charge seems to go from +3 to +2, then +1, then 0. (+3/+2) isn't settled, and came out 1.10 eV above the valence-band top and 0.53 eV below the conduction-band bottom. (+2/+1) isn't settled: at a charge of +1, a further electron may well be held like the one before it, but this method can't show by how much. (+1/0) isn't settled: at a charge of +1, a further electron may well be held like the one before it, but this method can't show by how much. It isn't known whether the defect can turn negative.", "Counting from the valence-band top, the study from r²SCAN's energies, in the same gap, has (+3/+2) at 1.17 eV; (+2/0) unsettled at 1.41 eV. Not all of that study's levels are settled.", "At a charge of +2, with one unpaired electron and 42% of the atoms' spin on three Ca and one N, one N atom nearby moves 1.9 Å, into the empty site, and then has 2 N at 1.33 Å. At a charge of +3, one N atom nearby moves 1.9 Å, into the empty site, and then has 2 N at 1.31 Å.", "At a charge of +2 a carrier has a wide orbital, which in so small a cell gains up to 0.11 eV too much by exchange with itself, so it may be bound that much less.", "At a charge of −1 or above, the vacancy's holes can bond the anions around it in many ways. So further starting structures brought those anions together, or moved one towards the empty site. The most promising new structures, if any, were also relaxed in r²SCAN, and count where it finds them clearly lower. A still lower one isn't ruled out. Not every starting structure settled in the search for a distortion that traps an electron at a charge of +1, so a lower state at a charge of 0 may have been missed.", "These further numbers aren't settled. By HSE06's own states, at +3, +2, +1 and 0, the metastable (+1/0) lies 0.56 eV below the conduction-band bottom, (+2/0) lies 0.02 eV below the conduction-band bottom and (+2/+1) lies 0.53 eV inside the conduction band. The energy of so spread an electron depends on the cell. At its one k-point, the perfect crystal's lowest empty level lies 0.45 eV above the conduction-band bottom, and the electron gains up to 0.11 eV by exchange with itself.", "The study in r²SCAN has these doubts, which the hybrid hasn't tested. With the Fermi level at the valence-band top, N on Ga's site and a distant vacancy of N together cost 0.5 eV less, so there this vacancy may turn into such a pair.", "The remaining notes are on the crystal's structure and ground state.", "At its size, the gap in r²SCAN is typically 20 to 40% too narrow, by our tests, and can be under half the real one."], "on_the_method": {"known_error": "This sort of defect wasn't checked systematically, but donors' levels deeper than 0.1 eV were 0.3 eV from measured ones on average, and anion vacancies' 0.5 eV."}}, "run_times": {"this_property": ["Our DFT code, r²SCAN single point (24 atoms, 32 k-points): 11 s on 4 vCPUs (AMD EPYC).", "Our DFT code, HSE06 single point with band energies (24 atoms, 75 k-points, bands at 1 k-point): 2.5 min on 16 vCPUs (AMD EPYC).", "Our DFT code, r²SCAN single point with band energies (24 atoms, 75 k-points, bands at 4 k-points): 15 s on 4 vCPUs (AMD EPYC).", "Our DFT code, r²SCAN DFPT Γ-point phonons, permittivity and Born charges with their ground state (24 atoms, 75 k-points, further k-points of its own for the field's response): 82 s on 16 vCPUs (AMD EPYC).", "pydefect, finite-size charge corrections, 47 runs: 2 to 4 s each on 4 vCPUs, summing to 1.9 min.", "Its runs, timed or not, include those on the perfect crystal, and the semilocal search for the defect's structures."]}}